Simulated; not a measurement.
{"formula": "LuCu2O4", "space_group": "I4_1/a", "property": "refractive index and optical absorption", "method": {"name": "r²SCAN by independent particles, moved to HSE06's gap, without excitons, local fields, phonons or spin–orbit coupling", "program": "dft", "known_error": "We have no test on magnets, and in our tests on 54 other crystals with direct gaps over 1.2 eV, it missed the refractive index measured below the gap by 3% on average."}, "notes": ["r²SCAN puts lutetium's filled 4f level too high, so it may form the valence top here or mix into it, where a real crystal's doesn't.", "HSE06 can hold up moments and open a false gap in a compound of more than divalent copper that is really a metal.", "The onsets share the error of HSE06's gap. In our tests on nine magnetic oxides of copper, HSE06's gap was always wider than the measured one, by 1.4 eV on average.", "Coordinates of k are in the reciprocal axes of the conventional cell.", "The remaining notes are on the crystal's structure and ground state.", "r²SCAN can choose the wrong magnetic order, or give one to a crystal that really has none."], "caution": "Some of these results are doubtful; see the notes after them.", "structure": {"origin_choice": 2, "cell": {"a": 5.569, "c": 9.492}, "sites": [["Lu", "4a", 0, 0.25, 0.125], ["Cu", "8d", 0, 0, 0.5], ["O", "16f", 0.1486, 0.0455, 0.3224]], "relaxed_in": "r²SCAN", "starting_structure": "a calculated one from the Materials Project"}, "values": {"refractive_index_at_long_wavelengths": 2.63, "electronic_permittivity": 6.94, "refractive_index_at_589_nm": 3.64, "refractive_index_at_589_nm_by_polarisation": {"across c": 3.47, "along c": 3.98}, "birefringence_at_long_wavelengths": 0.589, "birefringence_at_589_nm": 0.762, "abbe_number": null, "onset_of_direct_absorption_at_1_per_μm_eV": 1.89, "onset_above_band_gap_eV": 0.05, "onset_of_direct_absorption_at_10_per_μm_eV": 1.95, "direct_absorption_at_589_nm_per_μm": 16, "efficiency_of_an_ideal_solar_cell_0.5_μm_thick_by_direct_absorption_percent": 21.1}, "ground_state": {"method": "r²SCAN", "program": "dft", "energy_above_hull_meV_per_atom": 0, "magnetic_order": "antiferromagnetic"}, "notes_on_the_results": {"notes": ["Every transition is moved up by 1.44 eV, which makes the least direct gap 1.89 eV, as in HSE06. The band gap in HSE06 is 1.84 eV, and without phonons nothing is absorbed between the two.", "The transition across r²SCAN's least direct gap, at a point near k = (0.16, 0.05, 1), is weak: its Kane energy 2|p|²/m is 0.13 eV, as a mean over polarisations (0.05 across c and 0.29 along c). No transition at that point up to 3.0 eV higher has a mean Kane energy of 1 eV. But absorption is strong just above that gap, so the transition across the least direct gap doesn't describe the edge.", "Some polarisation reaches 1 per μm at 1.89 eV, and at 1.98 eV all of them do, a spread of 0.09 eV.", "Up to 9 eV, the mean ε₂, smoothed, has peaks of 7.6 at 2.2 eV, 7.5 at 4.0 eV and 2.3 at 6.4 eV.", "Light of 589 nm lies above the direct gap, so the index there is the real part of a complex one, which we haven't tested and which can change fast with the wavelength. The mean index doesn't rise from 656 nm to 486, where it is 3.56 and 1.88, so it has no Abbe number.", "Sunlight (AM1.5G) offers 18.5 mA/cm² above the band gap of 1.84 eV, of which a film 500 nm thick on a mirror, with no reflection at its front, absorbs 14.9 by direct transitions. With only the radiative loss of a perfect absorber with that gap, a film's efficiency would be 21.1%. That is as uncertain as the absorption near the edge.", "The shift exceeds the gap that it corrects, so the strength of the absorption near the edge is uncertain. Where that absorption is strong, the index is uncertain too, even at long wavelengths. In a magnet one shift for all transitions is crude, and those within an ion's own shell, which colour many such crystals, are missing. Its magnetic order, with its orbitals, has less symmetry than the given structure, and so adds to any difference between polarisations. Domains, or warmth, would average that part out.", "The order of its spins splits polarisations that the given structure makes alike, so the spread of the onsets is unsure, and the birefringence may owe something to that order.", "The remaining notes are on the crystal's structure and ground state.", "In its magnetic order, a distortion strains the crystal by up to 1.8% and shifts atoms by up to 0.05 Å, which is averaged out in the structure that is given.", "Without a U, the gap in r²SCAN of a compound with moments on an open d shell can be several times too narrow."]}, "run_times": {"this_property": ["HSE06 single point with band energies (14 atoms, 60 k-points, bands at 7 k-points, spin-polarised): 55 s on 16 vCPUs (AMD EPYC).", "r²SCAN single point with independent-particle optics, 2 runs (14 atoms, 245 k-points, spin-polarised): 38 s (1 k-point for the optics, 27 empty bands) and 20 min (46 empty bands) on 16 vCPUs (AMD EPYC).", "Together these used 5.7 vCPU-hours."]}}